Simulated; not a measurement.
{"formula": "ZrP2O7", "space_group": "Pa-3", "property": "effective masses", "method": {"name": "r²SCAN without spin–orbit coupling or phonons, as the bare bands' conductivity masses, averaged over each edge's carriers at 300 K", "program": "The DFT code and BoltzTraP2 26.3.1", "known_error": "We have no test on bands as narrow as its holes', whose masses depend strongly on the functional, and whose real carriers often hop as small polarons, while in our tests the electrons' masses of 12 semiconductors were 8% off HSE06's."}, "notes": ["The distance to the next band is the least at one k-point, among the states within 0.1 eV of the edge.", "Coordinates of k are in the reciprocal axes of the conventional cell.", "The remaining notes are on the crystal's structure and ground state.", "A real form can lie above another if it is made at high pressure or temperature. DFT can also misrank two forms, as r²SCAN puts rutile above anatase, and hcp Co above bcc.", "The gap in r²SCAN is typically 20 to 30% too narrow, by our tests."], "structure": {"cell": {"a": 8.469}, "sites": [["Zr", "4a", 0, 0, 0], ["P", "8c", 0.3928, 0.3928, 0.3928], ["O", "4b", 0.5, 0.5, 0.5], ["O", "24d", 0.0572, 0.7241, 0.4217]], "relaxed_in": "r²SCAN", "starting_structure": "a calculated one from the Materials Project"}, "values": {"electron_mass_mₑ": 1.3, "electron_density_of_states_mass_mₑ": 2.5, "effective_density_of_conduction_states_at_300_K_per_cm3": 1e+20, "conduction_bottom_at": "Γ", "distance_to_the_next_conduction_band_eV": 0.0, "hole_mass_mₑ": 9.4, "hole_density_of_states_mass_mₑ": 21, "effective_density_of_valence_states_at_300_K_per_cm3": 2.3e+21, "valence_top_at": "near k = (0.4, 0, 0.13)", "distance_to_the_next_valence_band_eV": 0.0}, "ground_state": {"method": "r²SCAN", "program": "dft", "energy_above_hull_meV_per_atom": 18, "magnetic_order": "none"}, "notes_on_the_results": {"notes": ["Three bands meet at the conduction bottom.", "The remaining notes are on the crystal's structure and ground state.", "The crystal lies 18 meV per atom above another structure of this formula, one built by analogy with a form of HfP₂O₇, in space group P2_1/c."]}, "run_times": {"this_property": ["r²SCAN single point with band energies, 5 runs (40 atoms, 3×3×3 k-mesh): from 11 s (bands at 11 k-points) to 53 s (bands at 320 k-points) on 16 vCPUs (AMD EPYC), summing to 3.0 min.", "r²SCAN single point with band energies (40 atoms, 3×3×3 k-mesh, bands at 1 k-point): 9 s on 4 vCPUs (AMD EPYC).", "BoltzTraP2, band interpolation and Boltzmann transport (40 atoms, 23 bands, 198 irreducible k-points): 6 s on 4 vCPUs (AMD EPYC).", "Together these used 50 vCPU-minutes."]}}